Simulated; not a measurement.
{"material": "amorphous SiO₂/largely crystalline HfO₂ with an oxide layer of 75% Dy and 25% Ta", "family": "dipole layers between amorphous silica and largely crystalline hafnia", "design": {"dopant": "Dy", "codopant": "Ta", "share": 25}, "added_cations_1e14_per_cm2": {"Dy": 5.44, "Ta": 1.81}, "method": "Learned potentials made this structure. NEP89 quenched the two films, and PET-MAD relaxed them, and then, with every mass set to 25 u, melted the middle of the stack at 5000 K, held it at 3200 K for 4.5 ps, cooled it to 1400 K in 9 ps and then to 100 K, and relaxed it. r²SCAN in our DFT code at 500 eV (PAW, Γ point, dipole correction) then relaxed it for up to 12 steps, towards 0.12 eV/Å. Atoms tagged 0 stayed where the potentials put them, and those tagged 2 moved as one body. The undoped stacks' and crystalline oxides' values were calculated beforehand in our DFT code, with the same PAW files. A threshold shift is the vacuum step of a blank, which is the same stack with a layer of HfO₂, less this stack's. The learned potential is poor for open 4f shells, so it melted Y in place of Dy, and only the DFT relaxation tells the two apart. There Dy is trivalent, with its 4f electrons held in the core, so their levels are left out of the gap.", "check_against_measurements": "This method missed its check: for six elements, differences between mean shifts were 0.32 V off, where 0.25 was allowed and predicting no change gives 0.44. That supports a large change's direction, and not its size. The other quantities are unchecked. Measured with Dy alone, in other stacks: about −0.25 V from a 1 nm cap, of which an unknown share reached the interface (Van Elshocht et al., Journal of Vacuum Science and Technology B 27, 209, 2009).", "limits": "There is no silicon channel, gate metal or fixed charge, and the layer was put at the interface by hand. The potentials have no explicit long-range electrostatics. PET-MAD's energies favour large dipoles more than r²SCAN's do, so it probably exaggerates differences between layers. The slab's free faces can set its gap. The melt's height is fixed by an assumed volume for each oxide, which the added thickness mostly repeats.", "note": "This is one small glass. Its step scatters from glass to glass by 0.6 to 1.2 V, depending on the layer, so only the mean of many is a prediction. A state's shares are as our DFT code divides it among the atoms, and another division would give other shares.", "caution": "Some of these results are doubtful; see the notes after them.", "zero_of_the_shifts": "The blank only adds HfO₂ to HfO₂, which should shift nothing, yet its vacuum step lies 0.26 ± 0.05 V from that of the stack with no layer, for an unknown cause. So the zero of these shifts is unsure by about that much, and those from the blank were mostly more negative than the measured ones.", "threshold_shift_of_all_cells_V": {"mean": -0.302, "standard_error": 0.072, "cells": 127, "mean_from_the_stack_with_no_layer": -0.039}, "r2SCAN": {"vacuum_step_hafnia_less_silica_eV": -0.014, "slab_gap_eV": 3.649, "highest_filled_state_shares": {"Si": 0.0, "O": 0.95, "Hf": 0.04, "Ta": 0.0, "Dy": 0.0}, "lowest_empty_state_shares": {"Si": 0.03, "O": 0.38, "Hf": 0.01, "Ta": 0.57, "Dy": 0.01}, "threshold_shift_V": -1.961, "largest_force_left_eV_per_angstrom": 0.102, "dopants": {"Dy": {"effective_coordination_number": 5.37, "oxygen_bond_angstrom": 2.252, "share_of_its_oxygens_on_Si": 0.48, "share_of_its_oxygens_on_Hf": 0.6}, "Ta": {"effective_coordination_number": 5.49, "oxygen_bond_angstrom": 1.982, "share_of_its_oxygens_on_Si": 0.6, "share_of_its_oxygens_on_Hf": 0.4}}, "Si_O_Si_bridges": 40, "oxygens_on_one_Si": 16, "O_O_bonds": 0}, "structure_from_the_learned_potentials": {"cell_angstrom": [10.5, 10.5, 29.0], "elements": "Si Si O O O Si O Si Si O O Si O O Si O O O O O O Si O O Si Si Si Si O O O Si O O O O Si O Si O O O O O Si O O O Si O O Si O Si O O Si O O O Si O Si O O O O O Si O Si O O O O Hf O Hf O Hf O O Hf O Hf Hf O O Hf O O O Hf O Hf O Hf O O O Hf O Hf O Hf Hf O Hf O O O O O O O O O O O O Hf O O O O Hf Hf O O Hf O O O Hf Hf Hf O Hf O O Hf O O O O Ta O O O O O O O Ta Dy Dy Dy Dy Dy O O O Dy O O O", "tags": "0110110001000111101101101011110110011101111111001001001110100000110001002121111122221222211212122111112211122121112121212212121212222122211122111111111111111111111111", "positions_angstrom": [[5.265, 9.789, 6.108], [7.55, 5.733, 9.107], [3.852, 2.24, 15.078], [4.364, 3.748, 6.513], [8.54, 5.065, 10.242], [0.638, 9.479, 13.061], [2.082, 4.79, 7.164], [4.171, 7.804, 8.122], [0.012, 1.104, 6.835], [3.689, 9.98, 11.838], [4.382, 6.175, 7.841], [0.307, 8.926, 5.844], [2.952, 1.602, 7.318], [7.007, 0.944, 14.901], [9.619, 7.505, 11.102], [8.668, 8.292, 16.349], [8.247, 7.26, 11.945], [5.263, 8.869, 7.486], [0.265, 3.689, 11.22], [8.055, 0.781, 12.37], [6.665, 4.502, 8.634], [4.86, 9.271, 10.919], [1.798, 2.936, 9.041], [0.81, 10.486, 5.947], [1.045, 2.988, 12.486], [8.231, 9.89, 6.081], [3.273, 1.339, 16.336], [6.679, 7.04, 11.516], [3.554, 5.77, 12.002], [2.766, 0.602, 9.841], [0.596, 0.721, 8.334], [7.21, 7.57, 16.381], [1.73, 1.678, 16.799], [3.448, 6.298, 5.473], [4.139, 8.991, 5.182], [10.116, 10.224, 14.09], [2.53, 0.557, 11.445], [7.016, 2.338, 10.446], [2.056, 1.378, 8.651], [1.81, 8.726, 13.864], [9.342, 8.209, 9.688], [1.761, 4.142, 13.397], [6.655, 6.832, 9.906], [6.286, 5.679, 12.276], [10.132, 4.766, 10.219], [5.981, 10.427, 10.652], [1.498, 8.148, 5.053], [10.365, 4.466, 8.64], [6.683, 1.147, 11.555], [6.758, 9.815, 5.422], [2.825, 8.132, 7.263], [6.017, 3.298, 9.591], [8.307, 6.558, 7.933], [2.994, 7.885, 5.656], [4.194, 8.366, 9.689], [1.101, 10.456, 11.868], [4.852, 4.858, 12.066], [8.932, 0.849, 6.472], [0.04, 8.257, 12.164], [9.318, 9.075, 5.155], [3.603, 5.219, 6.733], [0.397, 2.699, 6.725], [4.455, 2.186, 7.12], [5.073, 0.924, 6.283], [5.03, 3.99, 10.689], [0.151, 6.215, 10.858], [5.297, 2.321, 8.519], [10.45, 8.149, 7.262], [1.056, 3.74, 7.834], [5.644, 8.208, 11.89], [9.045, 8.014, 8.092], [8.076, 9.159, 7.514], [2.103, 5.598, 23.887], [2.12, 6.875, 20.099], [9.098, 5.598, 23.884], [3.201, 4.28, 14.755], [9.403, 1.641, 15.955], [3.882, 5.777, 19.795], [0.366, 6.925, 18.272], [7.445, 0.692, 19.669], [9.092, 2.788, 23.944], [2.097, 0.347, 23.893], [0.35, 1.639, 23.522], [0.354, 0.386, 21.938], [8.958, 3.08, 17.567], [9.105, 9.477, 22.424], [9.103, 0.349, 23.895], [0.349, 3.112, 22.135], [3.851, 6.888, 23.52], [9.138, 9.897, 20.304], [5.61, 6.944, 20.018], [5.6, 8.037, 23.947], [7.39, 5.705, 19.801], [5.596, 0.347, 23.88], [2.086, 8.267, 18.668], [7.358, 0.38, 21.937], [2.101, 4.225, 22.416], [10.369, 2.308, 13.342], [3.927, 4.304, 18.36], [4.083, 1.748, 17.71], [5.731, 3.184, 18.329], [5.476, 9.715, 20.305], [9.096, 4.223, 22.418], [7.336, 5.634, 21.938], [0.228, 5.617, 19.857], [3.89, 0.54, 19.763], [9.471, 1.745, 19.178], [5.594, 4.227, 22.42], [2.103, 2.79, 23.944], [3.785, 9.601, 18.344], [2.101, 8.04, 23.946], [3.109, 10.36, 15.731], [2.097, 9.688, 20.292], [7.301, 1.872, 17.987], [7.355, 8.358, 22.135], [9.272, 4.535, 16.141], [5.596, 5.595, 23.898], [3.802, 7.132, 18.134], [3.838, 0.378, 21.932], [2.074, 4.383, 20.18], [5.601, 9.469, 22.417], [5.593, 2.788, 23.944], [7.212, 9.667, 18.488], [3.852, 8.354, 22.127], [7.453, 4.345, 18.271], [3.846, 1.638, 23.514], [2.152, 3.307, 18.319], [3.848, 3.102, 22.119], [5.657, 4.417, 20.212], [7.35, 6.887, 23.522], [0.354, 8.358, 22.125], [0.355, 5.635, 21.933], [7.343, 3.108, 22.125], [0.386, 0.53, 19.868], [0.353, 6.891, 23.516], [2.102, 9.476, 22.418], [3.855, 5.631, 21.936], [5.534, 8.426, 18.644], [2.098, 1.69, 19.597], [5.574, 1.73, 19.824], [7.346, 1.641, 23.516], [9.106, 8.038, 23.947], [10.459, 6.132, 14.206], [9.025, 6.895, 20.042], [7.753, 3.14, 13.935], [8.816, 1.402, 14.141], [0.272, 4.134, 18.279], [3.024, 6.266, 14.758], [7.168, 7.041, 18.005], [1.725, 8.195, 16.589], [0.45, 9.773, 18.259], [9.076, 4.439, 20.359], [2.156, 4.282, 16.414], [5.967, 2.443, 14.503], [0.566, 5.861, 16.318], [9.075, 8.422, 18.534], [8.45, 5.273, 14.29], [0.783, 10.205, 16.112], [1.697, 6.569, 12.949], [5.894, 3.353, 16.148], [4.89, 4.039, 13.513], [7.037, 6.488, 15.222], [3.654, 8.215, 15.683], [5.628, 1.67, 12.665], [2.335, 2.074, 12.021], [5.768, 8.409, 16.466]]}, "structure_after_r2SCAN": {"cell_angstrom": [10.5, 10.5, 29.0], "elements": "Si Si O O O Si O Si Si O O Si O O Si O O O O O O Si O O Si Si Si Si O O O Si O O O O Si O Si O O O O O Si O O O Si O O Si O Si O O Si O O O Si O Si O O O O O Si O Si O O O O Hf O Hf O Hf O O Hf O Hf Hf O O Hf O O O Hf O Hf O Hf O O O Hf O Hf O Hf Hf O Hf O O O O O O O O O O O O Hf O O O O Hf Hf O O Hf O O O Hf Hf Hf O Hf O O Hf O O O O Ta O O O O O O O Ta Dy Dy Dy Dy Dy O O O Dy O O O", "tags": "0110110001000111101101101011110110011101111111001001001110100000110001002121111122221222211212122111112211122121112121212212121212222122211122111111111111111111111111", "positions_angstrom": [[5.265, 9.789, 6.108], [7.532, 5.739, 9.096], [3.743, 2.05, 14.844], [4.364, 3.748, 6.513], [8.506, 5.053, 10.232], [0.612, 9.399, 12.942], [2.082, 4.79, 7.164], [4.171, 7.804, 8.122], [0.012, 1.104, 6.835], [3.701, 9.953, 11.807], [4.382, 6.175, 7.841], [0.307, 8.926, 5.844], [2.952, 1.602, 7.318], [6.918, 0.797, 14.73], [9.575, 7.43, 11.068], [8.576, 8.026, 16.104], [8.206, 7.203, 11.907], [5.263, 8.869, 7.486], [0.18, 3.605, 11.179], [8.021, 0.642, 12.222], [6.665, 4.502, 8.634], [4.859, 9.246, 10.886], [1.8, 2.934, 9.036], [0.81, 10.486, 5.947], [0.978, 2.909, 12.439], [8.231, 9.89, 6.081], [3.176, 1.141, 16.1], [6.638, 7.013, 11.486], [3.51, 5.736, 11.894], [2.797, 0.581, 9.8], [0.596, 0.721, 8.334], [7.109, 7.336, 16.162], [1.631, 1.46, 16.563], [3.448, 6.298, 5.473], [4.139, 8.991, 5.182], [10.062, 10.134, 13.94], [2.528, 0.499, 11.397], [7.042, 2.311, 10.382], [2.056, 1.378, 8.651], [1.742, 8.631, 13.778], [9.328, 8.19, 9.68], [1.728, 4.066, 13.299], [6.63, 6.845, 9.866], [6.232, 5.63, 12.186], [10.09, 4.718, 10.208], [5.972, 10.366, 10.503], [1.498, 8.148, 5.053], [10.365, 4.466, 8.64], [6.674, 1.068, 11.423], [6.758, 9.815, 5.422], [2.825, 8.132, 7.263], [6.029, 3.287, 9.573], [8.307, 6.558, 7.933], [2.994, 7.885, 5.656], [4.17, 8.334, 9.677], [1.103, 10.34, 11.739], [4.796, 4.818, 11.984], [8.932, 0.849, 6.472], [0.003, 8.174, 12.098], [9.318, 9.075, 5.155], [3.603, 5.219, 6.733], [0.397, 2.699, 6.725], [4.455, 2.186, 7.12], [5.073, 0.924, 6.283], [4.993, 3.944, 10.622], [0.127, 6.156, 10.819], [5.297, 2.321, 8.519], [10.45, 8.149, 7.262], [1.056, 3.74, 7.834], [5.638, 8.201, 11.878], [9.045, 8.014, 8.092], [8.076, 9.159, 7.514], [1.981, 5.314, 23.645], [2.017, 6.606, 19.877], [8.977, 5.314, 23.642], [3.18, 4.148, 14.658], [9.288, 1.488, 15.823], [3.772, 5.526, 19.568], [0.26, 6.69, 18.071], [7.334, 0.428, 19.45], [8.97, 2.504, 23.701], [1.976, 0.063, 23.651], [0.228, 1.355, 23.279], [0.232, 0.102, 21.696], [8.838, 2.893, 17.424], [8.984, 9.193, 22.182], [8.982, 0.065, 23.653], [0.227, 2.828, 21.893], [3.729, 6.604, 23.277], [9.022, 9.637, 20.061], [5.498, 6.685, 19.794], [5.479, 7.754, 23.704], [7.266, 5.467, 19.572], [5.474, 0.063, 23.638], [1.975, 8.008, 18.464], [7.237, 0.096, 21.695], [1.98, 3.941, 22.174], [10.312, 2.215, 13.282], [3.805, 4.053, 18.148], [3.984, 1.517, 17.476], [5.609, 2.94, 18.144], [5.358, 9.444, 20.064], [8.974, 3.939, 22.176], [7.215, 5.35, 21.695], [0.103, 5.356, 19.631], [3.774, 0.27, 19.532], [9.377, 1.508, 18.966], [5.472, 3.944, 22.178], [1.981, 2.506, 23.702], [3.68, 9.345, 18.086], [1.979, 7.756, 23.703], [3.033, 10.158, 15.521], [1.981, 9.42, 20.052], [7.194, 1.658, 17.799], [7.234, 8.074, 21.892], [9.164, 4.355, 15.961], [5.474, 5.312, 23.656], [3.702, 6.882, 17.902], [3.717, 0.094, 21.69], [1.954, 4.111, 19.953], [5.48, 9.185, 22.174], [5.472, 2.504, 23.702], [7.108, 9.43, 18.258], [3.73, 8.07, 21.884], [7.304, 4.138, 18.026], [3.724, 1.354, 23.271], [2.04, 3.057, 18.114], [3.726, 2.818, 21.877], [5.542, 4.148, 19.976], [7.228, 6.603, 23.279], [0.232, 8.074, 21.882], [0.234, 5.351, 21.69], [7.222, 2.824, 21.883], [0.269, 0.274, 19.642], [0.232, 6.608, 23.273], [1.981, 9.192, 22.176], [3.733, 5.347, 21.693], [5.438, 8.176, 18.427], [1.989, 1.413, 19.348], [5.446, 1.456, 19.606], [7.225, 1.357, 23.273], [8.984, 7.754, 23.705], [10.369, 5.978, 14.038], [8.903, 6.636, 19.811], [7.668, 2.977, 13.778], [8.736, 1.26, 14.028], [0.171, 3.904, 18.053], [2.935, 6.117, 14.646], [7.068, 6.812, 17.782], [1.624, 7.962, 16.404], [0.337, 9.529, 18.034], [8.952, 4.159, 20.09], [2.053, 4.071, 16.237], [5.872, 2.291, 14.332], [0.473, 5.638, 16.133], [8.977, 8.169, 18.297], [8.374, 5.099, 14.127], [0.75, 9.947, 15.919], [1.628, 6.469, 12.871], [5.711, 3.202, 15.962], [4.844, 3.942, 13.379], [6.881, 6.249, 15.016], [3.594, 8.032, 15.571], [5.557, 1.564, 12.483], [2.267, 1.999, 11.967], [5.7, 8.216, 16.263]]}, "notes_on_the_results": {"known_limit": "Where our DFT code holds a lanthanide's 4f shell in the core, it uses pslibrary's PAW files with an added f projector. That projector was set by agreement with VASP, so a repeat in VASP isn't wholly independent. "}, "run_times": ["melt and quench of 2 cells with the learned potential PET-MAD, 64 runs (166 atoms): 2,088 to 6,981 s each on 4 vCPUs (AMD EPYC, Intel Xeon).", "r²SCAN relaxation in our DFT code, 127 runs (166 atoms): 126 to 1,321 s each on 16 vCPUs (AMD EPYC, Intel Xeon).", "HSE06 single point in our DFT code, 4 runs (166 atoms): 553 to 970 s each on 16 vCPUs (AMD EPYC, Intel Xeon)."]}